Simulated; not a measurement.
{"formula": "Rb7Au5O2", "space_group": "Immm", "property": "elastic stiffness", "method": {"name": "r²SCAN, from the stresses under small strains with the atoms relaxed, at 0 K", "program": "dft", "known_error": "In our tests of r²SCAN on semiconductors and insulators without moments, the bulk modulus was typically 6% from the measured one (167 crystals), and the shear modulus 4%, mostly too high (57)."}, "notes": ["The values leave out spin–orbit coupling.", "The remaining notes are on the crystal's structure and ground state.", "In an intermetallic compound, boride, carbide or silicide of a transition metal, the gap in r²SCAN can be too wide as well as too narrow.", "With spin–orbit coupling a gap in r²SCAN is usually too narrow, so it needn't be nearer the real one than the gap without."], "caution": "Some of these results are doubtful; see the notes after them.", "structure": {"cell": {"a": 5.681, "b": 9.345, "c": 16.535}, "sites": [["Rb", "2a", 0, 0, 0], ["Rb", "4h", 0, 0.2108, 0.5], ["Rb", "8l", 0, 0.278, 0.1669], ["Au", "2d", 0.5, 0, 0.5], ["Au", "4i", 0, 0, 0.3079], ["Au", "4j", 0.5, 0, 0.1523], ["O", "4g", 0, 0.2849, 0]], "relaxed_in": "r²SCAN", "starting_structure": "a measured one from the Crystallography Open Database"}, "values": {"bulk_modulus_GPa": null, "shear_modulus_GPa": null, "young_modulus_GPa": null, "poisson_ratio": null, "elastically_stable": null, "elastic_constants_GPa": null, "density_g_per_cm3": 6.11}, "ground_state": {"method": "r²SCAN", "program": "dft", "energy_above_hull_meV_per_atom": 4, "magnetic_order": "none"}, "notes_on_the_results": {"notes": ["A strain of about 1% moves atoms by up to 0.40 Å, too far for the stresses to be taken as linear in it, so there are no reliable elastic constants. The crystal is very soft along that motion, or unstable. Atoms of the site Au3, counting that element's sites in the structure's order, move furthest, one of them roughly along a, under the strain ε₂ = +1%, ε₅ = −1.5% (x along a and y in the plane of a and b).", "A linear fit to the stresses all the same gives, in GPa, C₁₁ = 33.8, C₁₂ = 11.8, C₁₃ = 9.1, C₂₂ = 40.1, C₂₃ = 11.8, C₃₃ = 26.9, C₄₄ = 10.6, C₅₅ = −16.1, C₆₆ = 8.0 (atoms relaxed under strains of about 1%, x along a and y in the plane of a and b). By those the crystal would be mechanically unstable, but such a fit can't show that it is. These numbers may be far off, and don't count as results."]}, "run_times": {"this_property": ["r²SCAN relaxation in a fixed cell for the elastic constants, 6 runs (14 atoms, 135 k-points): from 13 s (3 steps) to 74 s (8 steps) on 16 vCPUs (AMD EPYC), summing to 3.8 min."]}}